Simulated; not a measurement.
{"formula": "ScSbTe3", "space_group": "Pnma", "property": "surface energy and band edges", "of": {"face": "(1 0 2)", "terminations": ["Sb (out of SbTe3), with Te at 0.20 Å, 2 Te (out of SbTe3) at 2.91 Å, Sc at 3.13 Å and Te at 5.11 Å beneath it as cut", "Te, with SbTe (out of SbTe3) at 0.94 Å, Te at 1.13 Å, Sb at 1.40 Å, Te at 1.59 Å, Sc at 1.90 Å, Sc at 2.87 Å, Te at 3.18 Å, Sb at 3.37 Å, 3 Te (out of SbTe3) at 3.83 Å and Sc at 4.06 Å beneath it as cut"]}, "method": {"name": "r²SCAN+rVV10 on a slab, with HSE06 for the band edges that are marked so", "program": "dft", "known_error": "In our tests on ten faces, ionisation energies were on average 0.4 eV off in HSE06 and 0.8 in r²SCAN, and up to 1.1 and 1.7 too low (MgO), and seven faces' affinities 0.3 and 0.4 eV off on average, and up to 0.9 and 1.2; the surface energy is untested."}, "notes": ["The band edges are the crystal's own, and leave out the face's states in the gap, which either side may hold.", "Layers, chains or molecules can stay where the learned potential left them, with forces under the limit, so the outer atoms' moves are unsure.", "The cut isn't flat, but goes round some atoms.", "The cut breaks only long contacts, 11.2 Sb–Te (3.49 to 3.50 Å) per nm², for the two new faces together.", "The slab's two sides differ, so its energy and stress are their means, and any pair of numbers is in the order of the terminations.", "The slab is bare and stoichiometric. A learned potential (PET-OMat) chose its cut and starting positions, from which r²SCAN+rVV10 relaxed it, with its middle held. A reconstruction may have been missed.", "The remaining notes are on the crystal's structure and ground state.", "Without spin–orbit coupling, a narrow gap in r²SCAN+rVV10 of a compound of Sb, Te, Hg or Tl can be too wide as well as too narrow.", "With spin–orbit coupling a gap in r²SCAN+rVV10 is usually too narrow, so it needn't be nearer the real one than the gap without."], "caution": "Some of these results are doubtful; see the notes after them.", "structure": {"cell": {"a": 10.54, "b": 4.187, "c": 14.708}, "sites": [["Sc", "4c", 0.1518, 0.25, 0.0357], ["Sb", "4c", 0.047, 0.25, 0.6447], ["Te", "4c", 0.1666, 0.25, 0.4688], ["Te", "4c", 0.2885, 0.25, 0.2102], ["Te", "4c", 0.4944, 0.25, 0.6212]], "relaxed_in": "r²SCAN+rVV10", "starting_structure": "a calculated one from the Alexandria database", "slab": {"atoms": 60, "thickness_A": 18.1, "surface_cell": {"a": 4.19, "b": 25.7, "gamma": 90.0}}}, "values": {"mean_surface_energy_J_per_m2": 0.3, "ionisation_energy_eV": [4.54, 4.79], "electron_affinity_eV": [3.69, 3.93], "ionisation_energy_hse06_eV": [4.63, 4.86], "electron_affinity_hse06_eV": [3.48, 3.71], "empty_surface_states_below_conduction_bottom_eV": 0.58, "mean_tensile_surface_stress_averaged_over_directions_N_per_m": 0.2, "outer_atoms_move_out_from_slab_middle_A": [{"Sb": -0.25}, {"Te": -0.01}]}, "ground_state": {"method": "r²SCAN+rVV10", "program": "dft", "energy_above_hull_meV_per_atom": 21, "magnetic_order": "none"}, "notes_on_the_results": {"notes": ["The slab has a gap of at most 0.3 eV, because its faces have states of their own or charge passes between them. Moments or a larger reconstruction could widen the gap and lower the energy.", "HSE06 was run on a mesh that is coarse for a slab with no gap, so its band edges are less sure.", "The values leave out spin–orbit coupling, which takes the crystal's gap from 0.86 to 0.70 eV, and can move both band edges.", "Another cut of this face gives 0.34 J/m².", "The remaining notes are on the crystal's structure and ground state.", "The ground state's band edges weren't searched for again with spin–orbit coupling, so its gap with that may be too wide."]}, "run_times": {"this_property": ["The learned potential PET-OMat, first guess at the structure, which DFT may not use (20 atoms): 9 s on 4 vCPUs (AMD EPYC).", "The learned potential PET-OMat, screening and relaxations of candidate slabs, 3 runs (at most 128 atoms): from 64 s (1 face) to 4.5 min (14 faces) on 16 vCPUs, summing to 7.0 min.", "r²SCAN+rVV10 relaxation in a fixed cell (20 atoms, 18 k-points, cell with vacuum, 5 steps): 27 s on 16 vCPUs (AMD EPYC).", "r²SCAN+rVV10 single point, 2 runs (20 atoms): 24 s (63 k-points) and 72 s (21 k-points, cell with vacuum) on 4 vCPUs (Intel Xeon 6975P-C).", "r²SCAN+rVV10 single point (20 atoms, 429 k-points): 39 s on 16 vCPUs (AMD EPYC).", "r²SCAN+rVV10 relaxation in a fixed cell, 8 runs (cell with vacuum): from 50 s (40 atoms, 18 k-points, 6 steps) to 3.8 min (60 atoms, 18 k-points, 7 steps) on 16 vCPUs (AMD EPYC), summing to 14 min.", "r²SCAN+rVV10 single point, 13 runs: from 14 s (20 atoms, 56 k-points) to 2.5 min (60 atoms, 39 k-points, cell with vacuum) on 16 vCPUs (AMD EPYC), summing to 12 min.", "r²SCAN+rVV10 single point (20 atoms, 8 k-points, cell with vacuum): 27 s on 4 vCPUs (AMD EPYC).", "r²SCAN+rVV10 single point with band energies, 4 runs (cell with vacuum): from 72 s (40 atoms, 21 k-points, bands at 21 k-points) to 4.6 min (60 atoms, 39 k-points, bands at 15 k-points) on 16 vCPUs (AMD EPYC), summing to 10 min.", "r²SCAN+rVV10 single point with band energies, 2 runs (20 atoms, 32 k-points, bands at 1 k-point): 22 to 23 s each on 4 vCPUs (AMD EPYC).", "HSE06 single point with band energies (20 atoms, 24 k-points, bands at 5 k-points): 43 s on 32 vCPUs (Intel Xeon).", "HSE06 single point, 4 runs (cell with vacuum): from 63 s (20 atoms, 8 k-points) to 3.9 min (40 atoms, 5 k-points) on 16 vCPUs (AMD EPYC), summing to 9.5 min.", "Together these used 15 vCPU-hours.", "These runs were for 4 cuts of its faces together."]}}